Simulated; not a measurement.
{"formula": "CsBi2", "space_group": "Fd-3m", "property": "relaxed structure and ground state", "method": {"name": "PBEsol", "program": "dft", "in_general": "The crystal is relaxed with density functional theory in a plane-wave PAW code, using PBEsol, a GGA functional, with spin. DFT starts from a learned potential's guess (PET-MAD or PET-OMat) where that lies near the starting structure, and from the starting structure too where the guess goes far. A few collinear magnetic orders are tried wherever a moment survives, and the relaxation keeps the starting symmetry unless such an order lowers it. All this is at 0 K, for perfectly ordered crystals, without zero-point energy, spin–orbit coupling, a Hubbard U or long-range dispersion forces."}, "structure": {"origin_choice": 2, "cell": {"a": 9.626}, "sites": [["Cs", "8a", 0.125, 0.125, 0.125], ["Bi", "16d", 0.5, 0.5, 0.5]], "relaxed_in": "PBEsol", "starting_structure": "a calculated one from the Materials Project", "before_relaxation": {"space_group": "Fd-3m", "origin_choice": 2, "cell": {"a": 9.759}, "sites": [["Cs", "8a", 0.125, 0.125, 0.125], ["Bi", "16d", 0.5, 0.5, 0.5]]}}, "values": {"volume_Å3_per_atom": 37.16, "density_g_per_cm3": 8.2, "formation_energy_eV_per_atom": -0.349, "band_gap_eV": 0.0, "magnetic_order": "none"}, "notes_on_the_results": {"notes": ["Relaxed CsBi₂: space group Fd-3m, 6 atoms in the primitive cell, 37.16 Å³ per atom, 8.20 g/cm³", "Neighbours: Cs has 12 Bi at 3.99 Å and 4 Cs at 4.17 Å. Bi has 6 Bi at 3.40 Å and 6 Cs at 3.99 Å.", "Formation energy: −0.349 eV per atom, from bcc Cs (space group Im-3m) and rhombohedral Bi (space group R-3m).", "Magnetism: no moments survive from a start with parallel spins.", "Band gap (PBEsol): none, so it is a metal. The density of states at the Fermi level, averaged over about 0.1 eV, is 0.45 per eV per atom."]}, "run_times": {"this_calculation": ["PBEsol single point, 3 runs (6 atoms): from 3 s (6×6×6 k-mesh, light settings) to 4 s (6×6×6 k-mesh, spin-polarised, light settings) on 4 vCPUs (AMD EPYC), summing to 11 s.", "PBEsol relaxation, 2 runs (6 atoms): 6 s (432 k-points, 4 steps) and 7 s (6×6×6 k-mesh, 5 steps) on 4 vCPUs (AMD EPYC).", "PBEsol single point with band energies, 2 runs (6 atoms, bands at 45 k-points): 5 s (6×6×6 k-mesh) and 6 s (432 k-points) on 4 vCPUs (AMD EPYC).", "Together these used 2.3 vCPU-minutes."]}}